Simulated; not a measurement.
{"material": "amorphous Sb₆₀Te₄₀", "family": "selector and phase-change alloys", "design": {"base": "Sb", "second": "Te", "second_percent": 40, "third": null, "third_percent": 0, "fourth": null, "fourth_percent": 0}, "nominal_atomic_percent": {"Sb": 60.0, "Te": 40.0}, "method": "One cell of this glass, which learned potentials quenched from the melt and DFT then relaxed. One cell's values scatter about the glass's. The melts were cooled under a load, which was chosen to bring six trial glasses near their measured densities. So fast a quench leaves more disorder than a real glass has, and the composition may really crystallise or unmix. VASP then calculated the cells in r²SCAN+rVV10 at one k-point, without spin. A learned potential proposes how the ions follow a strain or a field, and directions in which it slides are pinned. That can leave one cell's modulus a fifth too high. The moduli are Voigt's averages, an upper bound. Neighbours are counted within 0.4 Å of the sum of their covalent radii but not across four-membered rings, and their means are over the atoms. The mean bond length averages each kind of bond's median. The formation energy is from the elements' crystals and molecules, with no correction. The electrons' responses are plain r²SCAN's. The spectrum is of independent electrons on a finer mesh, with the empty bands raised by HSE06's shift. Tauc's line is fitted where α is 100,000 to 400,000 per cm. The index is at 1550 nm, from that spectrum alone. The index leaves out the defects' absorption, below the Tauc gap or under 0.25 eV in r²SCAN. A nearly gapless cell's index can be a fifth from the others'.", "check_against_measurements": {"summary": "Against measurements on chalcogenide films and glasses, this method's mean error, and its root-mean-square error in a change, were: density 3% low and 4% (32 cases, and 1 with no value); Young's modulus 14% low and 20% (32 cases); index 7% high and 11% (18 cases); dielectric constant κ 4% high and 24% (8 cases, and 2 with no value); Tauc gap 22% low and 29% (27 cases). Over amorphous materials of all sorts, they were 1% high and 2% for 50 bond lengths, and 1% high and 13% for 53 coordination numbers. Between like materials the Tauc gap did no better than predicting no change. There were too few cases to judge dielectric constant κ. No formation energy or thermal conductivity was compared.", "properties": {"density": {"bar": "met", "least_change_taken_as_resolved": "10%"}, "Young's modulus": {"bar": "missed, with an error in a change of 20%, against a bar of 13% and 44% for predicting no change", "least_change_taken_as_resolved": "22%"}, "refractive index": {"bar": "missed, with an error in a change of 11%, against a bar of 3.5% and 22% for predicting no change", "least_change_taken_as_resolved": "13%"}, "mean bond length": {"bar": "missed, with an error in a change of 2.7% among films, against a bar of 2% and 22% for predicting no change", "least_change_taken_as_resolved": "4%"}, "mean coordination number": {"bar": "missed, with an error in a change of 13% (15% among films), against a bar of 10% and 69% for predicting no change", "least_change_taken_as_resolved": "17%"}}, "failed": {"Tauc gap, between like materials": "an error in a change of 29%, against a bar of 9% and 24% for predicting no change"}}, "atoms_in_the_cell": {"Sb": 60, "Te": 40}, "density_g_per_cm3": 6.062, "youngs_modulus_gpa": 24.598, "mean_coordination": 2.78, "mean_bond_length_angstrom": 2.914, "formation_energy_ev_per_atom": 0.051, "refractive_index": 5.519, "tauc_gap_ev": 0.335, "bulk_modulus_gpa": 19.791, "shear_modulus_gpa": 9.513, "hse06_gap_between_levels_at_gamma_ev": 0.465, "failures": ["It gave no response to a field. Its gap in r²SCAN is under 0.25 eV, which is too narrow for a finite field."], "structure_from_the_learned_potential": {"cubic_cell_side_angstrom": 14.789, "positions_angstrom": {"Sb": [[0.428, 10.447, 1.959], [8.149, 12.724, 11.142], [5.819, 0.369, 0.275], [9.122, 11.681, 8.572], [1.034, 6.864, 13.486], [9.205, 6.705, 10.942], [11.29, 13.565, 14.135], [1.197, 4.065, 1.838], [3.695, 10.282, 4.476], [4.89, 6.292, 12.184], [10.238, 3.461, 8.962], [6.87, 0.743, 2.998], [6.223, 6.69, 3.348], [7.531, 5.869, 13.403], [14.206, 9.25, 6.89], [3.741, 3.353, 13.588], [2.099, 9.76, 13.11], [8.123, 3.212, 12.262], [6.715, 12.508, 7.26], [8.576, 3.069, 2.466], [1.715, 1.451, 8.476], [4.856, 12.419, 0.562], [0.931, 7.551, 8.618], [2.527, 1.394, 4.641], [8.031, 10.778, 4.382], [10.995, 8.272, 13.011], [10.428, 14.294, 7.572], [11.934, 1.75, 6.334], [7.691, 11.8, 0.422], [6.209, 1.79, 7.82], [8.05, 10.234, 12.765], [2.082, 13.621, 9.701], [0.312, 12.402, 7.743], [2.844, 5.607, 3.623], [1.808, 14.254, 13.564], [8.49, 14.269, 13.816], [1.369, 5.269, 11.116], [11.031, 1.294, 3.63], [10.217, 9.923, 6.15], [2.846, 4.539, 6.357], [14.652, 12.813, 0.406], [1.53, 2.539, 11.953], [14.144, 10.917, 13.082], [3.123, 7.451, 6.749], [8.667, 7.434, 6.834], [12.242, 1.595, 12.039], [7.978, 0.084, 6.09], [9.819, 13.433, 3.544], [4.799, 9.75, 9.645], [9.285, 9.001, 2.39], [4.82, 2.793, 3.439], [12.253, 4.432, 0.458], [5.576, 1.689, 11.998], [13.468, 5.078, 10.04], [13.244, 6.828, 5.611], [12.023, 9.398, 8.78], [14.322, 6.342, 1.137], [2.624, 13.794, 2.941], [3.504, 6.091, 14.755], [14.371, 2.975, 3.978]], "Te": [[0.992, 7.714, 4.204], [11.486, 4.384, 12.104], [1.005, 11.915, 4.333], [3.319, 10.907, 7.162], [12.66, 12.383, 9.174], [11.342, 11.889, 1.625], [13.505, 0.681, 2.494], [1.895, 9.911, 10.085], [14.425, 2.1, 14.032], [2.937, 9.476, 1.185], [3.297, 1.615, 0.982], [11.154, 6.512, 7.891], [6.406, 4.482, 1.151], [3.777, 12.337, 12.628], [5.249, 9.103, 12.559], [13.592, 2.113, 9.61], [5.16, 12.679, 3.806], [9.581, 0.933, 10.174], [8.123, 8.959, 9.523], [6.178, 8.902, 5.46], [12.068, 4.569, 3.385], [10.153, 6.374, 0.354], [5.799, 13.931, 9.647], [10.86, 11.568, 12.176], [3.929, 0.247, 6.84], [12.84, 9.112, 0.217], [14.725, 13.64, 11.51], [4.925, 7.05, 8.918], [13.296, 8.062, 11.13], [6.504, 8.567, 1.268], [9.43, 3.228, 6.266], [11.907, 9.094, 3.963], [14.749, 4.715, 7.076], [7.692, 4.556, 9.649], [9.752, 2.064, 0.145], [9.036, 6.565, 3.914], [0.017, 0.147, 6.436], [5.926, 4.034, 5.865], [4.206, 3.141, 9.901], [11.697, 12.625, 5.489]]}}, "structure_relaxed_by_dft": {"cubic_cell_side_angstrom": 15.036, "positions_angstrom": {"Sb": [[0.309, 10.496, 2.223], [8.362, 13.28, 11.404], [5.943, 0.393, 0.498], [9.375, 11.742, 9.127], [1.328, 6.993, 13.274], [9.326, 7.084, 11.106], [11.586, 14.107, 14.616], [1.208, 3.983, 1.772], [4.043, 10.496, 4.561], [5.016, 6.53, 12.163], [10.314, 3.763, 8.934], [6.919, 1.007, 3.126], [6.19, 6.771, 3.514], [7.624, 6.355, 13.399], [14.349, 9.187, 7.099], [3.644, 3.361, 13.797], [2.439, 10.126, 13.353], [8.164, 3.635, 12.341], [7.041, 12.626, 7.647], [8.553, 3.368, 2.409], [1.783, 1.097, 8.576], [5.2, 12.63, 0.74], [0.961, 7.471, 8.649], [2.636, 1.278, 4.782], [8.284, 10.867, 4.569], [11.002, 8.442, 13.131], [10.996, 14.482, 7.681], [12.023, 1.811, 6.233], [8.173, 12.1, 0.755], [6.324, 2.085, 8.152], [8.566, 10.862, 13.199], [2.116, 13.57, 9.979], [0.329, 12.389, 7.952], [2.749, 5.554, 3.632], [1.634, 14.561, 14.044], [8.718, 14.647, 14.358], [1.439, 5.069, 11.107], [11.037, 1.33, 3.562], [10.445, 9.958, 6.285], [2.8, 4.598, 6.402], [14.748, 12.817, 0.545], [1.394, 2.392, 12.211], [14.529, 10.996, 13.395], [3.081, 7.519, 6.708], [8.818, 7.53, 6.872], [12.018, 1.599, 11.948], [8.404, 14.876, 6.426], [9.778, 13.779, 3.935], [4.669, 9.949, 9.558], [9.18, 9.157, 2.371], [4.759, 2.921, 3.594], [12.639, 4.625, 0.172], [5.728, 1.964, 12.296], [13.753, 4.915, 10.046], [13.395, 6.893, 5.567], [12.267, 9.321, 9.131], [14.784, 6.565, 0.608], [2.985, 13.986, 3.021], [3.657, 6.12, 14.745], [14.457, 2.966, 3.799]], "Te": [[0.888, 7.775, 4.221], [11.696, 4.457, 12.133], [1.351, 12.204, 4.413], [3.263, 11.051, 7.179], [13.055, 12.152, 9.567], [11.583, 12.24, 1.642], [13.522, 0.591, 2.488], [1.865, 9.879, 10.225], [14.661, 1.97, 14.337], [2.681, 9.481, 1.148], [3.287, 1.795, 1.073], [11.282, 6.516, 7.906], [6.449, 4.843, 1.217], [3.92, 12.703, 13.094], [5.283, 9.258, 12.734], [13.754, 2.005, 9.749], [5.478, 12.92, 4.035], [9.717, 1.08, 10.29], [8.063, 9.198, 9.592], [6.4, 9.149, 5.739], [12.43, 4.827, 3.094], [10.46, 6.474, 0.166], [5.945, 14.15, 9.811], [11.08, 12.172, 12.514], [4.054, 0.191, 6.971], [13.32, 9.074, 0.317], [15.029, 13.731, 11.866], [5.039, 7.267, 8.803], [13.404, 7.959, 11.418], [6.376, 8.871, 1.633], [9.559, 3.228, 6.291], [11.943, 9.128, 4.046], [14.952, 4.778, 7.115], [7.68, 4.554, 9.555], [9.522, 2.358, 15.02], [9.025, 6.691, 3.959], [14.96, 14.981, 6.712], [5.926, 4.116, 6.033], [4.312, 3.015, 10.045], [11.932, 12.815, 5.498]]}}, "run_times": ["melt and quench on a learned NEP in LAMMPS, and an anneal on PET-MAD-S 1.6, 6 runs (100 atoms): 1,214 to 1,377 s each on 4 vCPUs (AMD EPYC).", "r²SCAN+rVV10 relaxation in VASP, 6 runs (100 atoms): 715 to 1,562 s each on 16 vCPUs (AMD EPYC, Intel Xeon).", "r²SCAN response to a field in VASP, with no result, 3 runs: 63 to 84 s each on 16 vCPUs (AMD EPYC, Intel Xeon).", "r²SCAN+rVV10 elastic constants in VASP, 6 runs (100 atoms): 934 to 1,806 s each on 16 vCPUs (AMD EPYC, Intel Xeon).", "HSE06 levels in VASP, 4 runs (100 atoms): 177 to 224 s each on 16 vCPUs (AMD EPYC, Intel Xeon).", "r²SCAN optical spectrum in VASP, 4 runs (100 atoms): 425 to 748 s each on 16 vCPUs (AMD EPYC, Intel Xeon).", "r²SCAN response to a field in VASP (100 atoms): 3,913 s on 16 vCPUs (Intel Xeon)."]}